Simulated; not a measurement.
{"formula": "Li3Pu2Cl8", "space_group": "P-1", "property": "refractive index and optical absorption", "method": {"name": "r²SCAN by independent particles, moved to HSE06's gap, without excitons, local fields, phonons or spin–orbit coupling", "program": "dft", "known_error": "In our test on PbTe, whose gap spin–orbit coupling nearly closes, this method falsely made it a solar cell of 28% efficiency."}, "notes": ["Spin–orbit coupling, which is left out, splits a partly filled f shell, and may change the gap and this spectrum markedly.", "The onsets share the error of HSE06's gap. We have no test on such magnets, and in our tests on four magnetic dioxides of actinides HSE06 missed the measured gap by 0.3 eV on average.", "Coordinates of k are in the reciprocal axes of the conventional cell.", "The remaining notes are on the crystal's structure and ground state.", "A partly filled 5f shell has several states in r²SCAN, and a calculation can end in one that is up to 0.1 eV per atom above the lowest, with another gap and another ranking of the magnetic orders. An order of the 5f electrons can distort a crystal far more here than it really does: in our tests it strained a cubic one by 3.5%. In our tests, r²SCAN put plutonium's dihalides, Pu₂Cl₅ and Pu₂Br₅ 50 to 150 meV per atom below mixtures of the metal and the trihalide. That is doubtful, since a study of the phase diagram of Pu and PuCl₃ found no lower chloride (Los Alamos report LADC-5728).", "r²SCAN puts the filled 5f levels of plutonium too high and the empty ones too low, so the real gap may be much wider than r²SCAN's, as it was by 1.5 to 2 eV in our tests of three dioxides.", "With spin–orbit coupling a gap in r²SCAN is usually too narrow, so it needn't be nearer the real one than the gap without.", "r²SCAN can choose the wrong magnetic order, or give one to a crystal that really has none."], "caution": "Some of these results are doubtful; see the notes after them.", "structure": {"cell": {"a": 6.458, "b": 7.412, "c": 7.724, "alpha": 116.24, "beta": 106.65, "gamma": 90.8}, "sites": [["Li", "1a", 0, 0, 0], ["Li", "2i", 0.4968, 0.2564, 0.9911], ["Pu", "2i", 0.1866, 0.7361, 0.4806], ["Cl", "2i", 0.0859, 0.6462, 0.7718], ["Cl", "2i", 0.0913, 0.1142, 0.7625], ["Cl", "2i", 0.4098, 0.0912, 0.211], ["Cl", "2i", 0.4364, 0.5962, 0.229]], "relaxed_in": "r²SCAN", "starting_structure": "a calculated one from the Alexandria database"}, "values": {"refractive_index_at_long_wavelengths": 2.71, "electronic_permittivity": 7.36, "refractive_index_at_589_nm": 1.87, "refractive_index_at_589_nm_by_polarisation": {"at 34° from b": 1.73, "at 40° from c": 1.94, "at 36° from a": 1.94}, "birefringence_at_long_wavelengths": 1.987, "birefringence_at_589_nm": 0.211, "abbe_number": null, "onset_of_direct_absorption_at_1_per_μm_eV": 0.42, "onset_above_band_gap_eV": 0.0, "onset_of_direct_absorption_at_10_per_μm_eV": 0.43, "direct_absorption_at_589_nm_per_μm": 0.091, "efficiency_of_an_ideal_solar_cell_0.5_μm_thick_by_direct_absorption_percent": 4.0}, "ground_state": {"method": "r²SCAN", "program": "dft", "energy_above_hull_meV_per_atom": 58, "magnetic_order": "ferromagnetic", "kind_of_order_is_decided_in_this_method": false}, "notes_on_the_results": {"notes": ["Spin–orbit coupling takes much of r²SCAN's gap, so this spectrum, which lacks it, may be far from the real one.", "Every transition is moved up by 0.26 eV, which makes the least direct gap 0.42 eV, as in HSE06. That is also its band gap.", "The transition across r²SCAN's least direct gap, at the zone-boundary point k = (0.5, 0.5, −0.5), is weak: its Kane energy 2|p|²/m is 0.01 eV, as a mean over polarisations. No transition at that point up to 3.0 eV higher has a mean Kane energy of 1 eV. But absorption is strong just above that gap, so the transition across the least direct gap doesn't describe the edge.", "Some polarisation reaches 1 per μm at 0.42 eV, but from 1.00 to 1.46 eV none does, and only at 2.72 eV do they all. The first polarisation lies at 39° from b and the last at 27° from c, 81° apart. In between, the strongest absorption falls back to 0.01 per μm, at 2.02 eV.", "Up to 7 eV, the mean ε₂, smoothed by 0.1 eV, has peaks of 0.84 at 3.1 eV and 0.58 at 5.3 eV.", "Light of 589 nm lies above the direct gap, so the index there is the real part of a complex one, which we haven't tested and which can change fast with the wavelength. The mean index rises by 0.1432 from 656 to 486 nm, for an Abbe number of 6.1, which doesn't count, since the crystal absorbs at or near those wavelengths.", "Sunlight (AM1.5G) offers 66.8 mA/cm² above the band gap of 0.42 eV, of which a film 500 nm thick on a mirror, with no reflection at its front, absorbs 28.9. With only the radiative loss of a perfect absorber with that gap, a film's efficiency would be 4.0%. That is as uncertain as the absorption near the edge.", "The shift exceeds the gap that it corrects, so the strength of the absorption near the edge is uncertain. Where that absorption is strong, the index is uncertain too, even at long wavelengths. In a magnet one shift for all transitions is crude, and those within an ion's own shell, which colour many such crystals, are missing. With Pu, spin–orbit coupling could lower the edge by anything from almost nothing to about 1.2 eV, and no value from this spectrum is corrected for that. If p, d or f levels of Pu form a band edge, spin–orbit coupling mixes them, which can brighten a weak or forbidden transition, though not one that parity forbids, and can shrink the spread between polarisations. r²SCAN misplaces the f levels of Pu, so the transitions from or to them are unreliable.", "A weaker band lies below the main absorption, and the onset at 1 per μm may be either's.", "The remaining notes are on the crystal's structure and ground state.", "The crystal's relaxation began in space group C2/m with 13 atoms in the primitive cell, and didn't keep that symmetry.", "The ground state's moments on plutonium are the spins alone, without the orbital moments that spin–orbit coupling brings. The real moments on plutonium, and their order, may be quite different, or they may vanish.", "The magnetic order is undecided, since the lowest states are too close to rank with confidence."]}, "run_times": {"this_property": ["HSE06 single point with band energies, 3 runs (13 atoms, 36 k-points, spin-polarised): from 11 min (bands at 6 k-points) to 17 min (bands at 14 k-points) on 16 vCPUs (Intel Xeon), summing to 39 min.", "PBEsol+U single point, 2 runs (13 atoms, 8 k-points, spin-polarised): 12 s to 2.0 min each on 4 vCPUs (Intel Xeon).", "PBEsol+U search for the lowest filling of the orbitals (13 atoms, 8 k-points, spin-polarised, light settings): 2.4 min on 4 vCPUs (Intel Xeon).", "r²SCAN single point with independent-particle optics, 2 runs (13 atoms, 150 k-points, spin-polarised): 7.0 min (1 k-point for the optics, 41 empty bands) and 15 min (82 empty bands, k·p interpolation between the k-points) on 16 vCPUs (Intel Xeon).", "Together these used 17 vCPU-hours."]}}